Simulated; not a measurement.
{"formula": "CuAuO2", "space_group": "R-3m", "property": "electric field gradients and quadrupole couplings", "method": {"name": "r²SCAN", "program": "dft", "known_error": "These runs use the DFT code's usual PAW data, as the ground state did."}, "notes": ["The gradients are for atoms at rest. Vzz is the tensor's principal value of largest size. A coupling is the size of eQVzz/h, for the isotope's tabulated quadrupole moment Q (Stone, IAEA, INDC(NDS)-0833, 2021).", "Spin–orbit coupling is left out, which can move the gradients at and beside Au. In our tests it moved some heavy elements' by next to nothing, and Bi's in Bi₂Se₃ by over half.", "The remaining notes are on the crystal's structure and ground state.", "Without a U, r²SCAN can turn an insulating oxide or halide with moments into a metal.", "r²SCAN can give a metal moments that are too large, or that the real one lacks, and can choose the wrong order."], "caution": "Some of these results are doubtful; see the notes after them.", "structure": {"cell": {"a": 2.987, "c": 18.194}, "sites": [["Cu", "3a", 0, 0, 0], ["Au", "3b", 0, 0, 0.5], ["O", "6c", 0, 0, 0.3889]], "relaxed_in": "r²SCAN", "starting_structure": "a calculated one from the Alexandria database"}, "values": {"sites": {"Cu": {"Vzz_1e21_V_per_m2": 0.23, "asymmetry": 0.74, "isotope": "63Cu", "quadrupole_coupling_size_MHz": 1.25, "highest_NQR_line_MHz": 0.679}, "Au": {"Vzz_1e21_V_per_m2": -24.6, "asymmetry": 0.09, "Vzz_axis": "along c (towards a neighbouring O)", "isotope": "197Au", "quadrupole_coupling_size_MHz": 325, "highest_NQR_line_MHz": 163}, "O": {"Vzz_1e21_V_per_m2": 6.33, "asymmetry": 0.08, "isotope": "17O", "quadrupole_coupling_size_MHz": 3.92, "highest_NQR_line_MHz": 1.17}}}, "ground_state": {"method": "r²SCAN", "program": "dft", "energy_above_hull_meV_per_atom": 0, "magnetic_order": "antiferromagnetic", "kind_of_order_is_decided_in_this_method": false}, "notes_on_the_results": {"notes": ["Among the atoms of Au, Vzz lies along 2 different directions.", "By Löwdin's projections in the DFT code, Au's d orbitals hold 9.43 electrons, and dxy + dx²−y² − (dxz + dyz)/2 − dz² is +0.42, with z along the axis of Vzz. These counts move charge from anions to cations, so they compare only between sites with like neighbours, and to about 0.03 electron. A positive imbalance makes Vzz more positive, but uneven p orbitals, which aren't counted, often outweigh it.", "The gradient at Au is less sure than the known error says. Those of linear gold(I) were 11 to 38% too small, and those of square-planar gold(III) up to 1.9 mm/s off, most of all where the measured one is near zero.", "At Cu and O, a coarser mesh of k-points may change the gradient by up to a quarter, or by 0.04 × 10²¹ V/m² where it is small.", "The gradients are those of the magnetic state, whose order, uneven filling of the orbitals or slight distortion can give a site a gradient or an asymmetry that the structure's symmetry forbids. Where it makes a site's atoms differ, the largest is given. Vzz runs from +5.95 to +6.33 at O. An NQR line leaves out the hyperfine field of that order, which would split it.", "The remaining notes are on the crystal's structure and ground state.", "The magnetic order is undecided, since the lowest states are too close to rank with confidence.", "A non-collinear magnetic order, of which none was calculated, is likely to be lower.", "In its magnetic order, a distortion strains the crystal by up to 0.2%, which is averaged out in the structure that is given."]}, "run_times": {"this_property": ["r²SCAN single point with electric field gradients (16 atoms, 1,152 k-points, spin-polarised): 87 s on 16 vCPUs (Intel Xeon).", "r²SCAN single point with electric field gradients on a coarser k-mesh as a check (16 atoms, 540 k-points, spin-polarised): 54 s on 16 vCPUs (Intel Xeon).", "r²SCAN single point (16 atoms, 1,568 k-points, spin-polarised): 2.3 min on 16 vCPUs (AMD EPYC).", "Together these used 74 vCPU-minutes."]}}